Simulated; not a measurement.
{"material": "Cr(110) on Mo-ended Mo₃Si(001) (A15 structure)", "family": "metal films on silicides and a germanide", "design": {"metal": "Cr(110)", "substrate": "Mo3Si(001):Mo"}, "interface": "Cr(110) on Mo-ended Mo₃Si(001) (A15 structure)", "metal_structure": "bcc", "model": "A clean film on a clean face, at 0 K. It is strained to a common cell with at least six of its atoms to a layer, and never to a smaller one or a multiple of that, even where the two lattices match, so it usually meets the face at many different sites. The work of adhesion is the work to part them, or twice the metal's surface energy if that is less. The contact angle follows from it by the Young–Dupré equation.", "method": "r²SCAN+rVV10 with PAW at 450 eV, in our DFT code. The learned potential PET-MAD searched for the face's reconstruction and the film's placing, and DFT relaxed the lowest that it found, with the ceramic's lower half held and the film's outer layers rigid. There is no dipole correction. Each material's crystal and surface energy, and an insulator's band edges, were calculated once beforehand, and aren't among this design's timed runs.", "check_against_measurements": {"summary": "No measurement of wetting was found for these crystals, so the values are unchecked. On insulating oxides and halides, the same method's changes were 0.73 J/m² off, against 0.84 for predicting none.", "properties": {}}, "warnings": ["This face's ending names its highest atoms, or an ionic crystal's highest cation, which needn't make up its whole outer plane.", "This method makes chromium far too magnetic, with 2.4 to 2.8 μB inside test films and a lattice constant of 2.945 Å in our DFT code, and 2.7 μB and 2.950 Å for the crystal in VASP, against a measured 0.62 μB and 2.884 Å (as quoted by Harris-Lee et al. 2021, arXiv:2103.02532). Held nonmagnetic, in cells of other strains, its surface energy was a quarter higher, and its work to part about 0.1 J/m² higher on three oxides and 1.0 higher on one nitride. So its values needn't be real chromium's.", "The pair was screened for reactions by a potential with no spin, which can miss this metal's."], "work_of_adhesion_J_per_m2": 4.03, "work_to_part_J_per_m2": 4.03, "work_to_part_before_sides_relax_J_per_m2": 4.72, "work_to_part_by_PET_MAD_J_per_m2": 4.56, "given_back_as_sides_relax_J_per_m2": {"film": 0.57, "ceramic": 0.12}, "contact_angle_degrees": 73, "metal_surface_energy_J_per_m2": 3.13, "ceramic_surface_energy_mean_of_both_faces_J_per_m2": 3.13, "first_layer_above_highest_ceramic_atom_angstrom": 1.73, "first_layer_to_nearest_ceramic_atom": {"Cr–Mo": {"least_angstrom": 2.21, "mean_angstrom": 2.73, "film_atoms": 12, "film_atoms_near_the_least": 4, "near_means_within_angstrom": 0.35}, "Cr–Si": {"least_angstrom": 2.67, "mean_angstrom": 3.46, "film_atoms": 12, "film_atoms_near_the_least": 4, "near_means_within_angstrom": 0.35}}, "in_the_top_angstrom_of_a_cell_of_the_bare_face": "1 Mo and 1 Si", "area_angstrom2": 71.3, "film_principal_strains": [0.0135, -0.0445], "angle_as_laid_between_film_shortest_in_plane_bond_and_face_shortest_repeat_degrees": 0.0, "k_mesh": [5, 2, 1], "crystals": ["Mo₃Si is indexed in Pm-3n, with a = 4.874 Å, as DFT relaxed it. It started from the Crystallography Open Database's entry 1539541, which PET-MAD relaxed first."], "structure_relaxed_by_PET_MAD": {"cell_angstrom": [[4.874, 0.0, 0.0], [0.0, 14.622, 0.0], [0.0, 0.0, 27.074]], "elements": ["Mo", "Mo", "Mo", "Mo", "Mo", "Mo", "Si", "Si", "Si", "Mo", "Mo", "Mo", "Mo", "Mo", "Mo", "Mo", "Mo", "Mo", "Si", "Si", "Si", "Mo", "Mo", "Mo", "Mo", "Mo", "Mo", "Mo", "Mo", "Mo", "Si", "Si", "Si", "Mo", "Mo", "Mo", "Mo", "Mo", "Mo", "Mo", "Mo", "Mo", "Si", "Si", "Si", "Mo", "Mo", "Mo", "Cr", "Cr", "Cr", "Cr", "Cr", "Cr", "Cr", "Cr", "Cr", "Cr", "Cr", "Cr", "Cr", "Cr", "Cr", "Cr", "Cr", "Cr", "Cr", "Cr", "Cr", "Cr", "Cr", "Cr", "Cr", "Cr", "Cr", "Cr", "Cr", "Cr", "Cr", "Cr", "Cr", "Cr", "Cr", "Cr", "Cr", "Cr", "Cr", "Cr", "Cr", "Cr", "Cr", "Cr", "Cr", "Cr", "Cr", "Cr"], "positions_angstrom": [[1.236, 14.621, 5.65], [1.236, 4.873, 5.65], [1.236, 9.747, 5.65], [3.637, 0.001, 5.65], [3.637, 4.875, 5.65], [3.637, 9.749, 5.65], [2.436, 2.437, 5.5], [2.436, 7.311, 5.5], [2.436, 12.185, 5.5], [4.874, 2.437, 6.526], [4.874, 7.311, 6.526], [4.874, 12.185, 6.526], [2.437, 3.648, 7.917], [2.437, 8.522, 7.917], [2.437, 13.396, 7.917], [2.437, 1.226, 7.917], [2.437, 6.1, 7.917], [2.437, 10.974, 7.917], [4.874, -0.0, 7.918], [4.874, 4.874, 7.918], [4.874, 9.748, 7.918], [0.0, 2.437, 9.074], [0.0, 7.311, 9.074], [0.0, 12.185, 9.074], [1.248, -0.004, 10.361], [1.216, 4.876, 10.355], [1.188, 9.753, 10.358], [3.681, -0.007, 10.358], [3.654, 4.872, 10.354], [3.622, 9.752, 10.362], [2.466, 2.436, 10.376], [2.408, 7.316, 10.377], [2.437, 12.187, 10.407], [4.924, 2.439, 11.523], [4.824, 7.308, 11.523], [4.874, 12.185, 11.511], [2.485, 3.663, 12.84], [2.313, 8.541, 12.839], [2.498, 13.414, 12.896], [2.557, 1.204, 12.84], [2.385, 6.082, 12.842], [2.373, 10.952, 12.896], [4.983, 0.011, 12.846], [4.871, 4.876, 12.864], [4.759, 9.741, 12.847], [0.13, 2.438, 13.909], [-0.135, 7.31, 13.91], [-0.003, 12.186, 13.877], [2.66, 17.08, 15.44], [4.128, 14.675, 15.275], [6.095, 19.539, 15.271], [3.123, 24.3, 15.312], [4.55, 21.915, 16.019], [6.229, 26.655, 15.684], [5.199, 17.076, 16.019], [1.748, 14.69, 15.311], [3.651, 19.448, 15.274], [5.623, 24.313, 15.27], [2.212, 21.907, 15.442], [3.519, 26.964, 15.687], [4.403, 18.348, 17.592], [6.07, 15.766, 17.57], [2.825, 20.669, 17.495], [4.479, 25.598, 17.524], [6.194, 23.2, 17.48], [2.818, 28.07, 17.515], [3.55, 15.792, 17.48], [5.265, 28.014, 17.523], [2.045, 18.322, 17.495], [3.676, 23.225, 17.569], [5.342, 20.644, 17.591], [2.052, 25.543, 17.514], [2.84, 17.056, 19.491], [4.465, 14.619, 19.491], [6.09, 19.493, 19.491], [2.84, 24.367, 19.491], [4.465, 21.93, 19.491], [6.09, 26.804, 19.491], [5.277, 17.056, 19.492], [2.028, 14.618, 19.492], [3.653, 19.493, 19.492], [5.277, 24.367, 19.492], [2.028, 21.93, 19.492], [3.653, 26.804, 19.492], [4.465, 18.274, 21.574], [6.09, 15.837, 21.574], [2.84, 20.711, 21.574], [4.465, 25.585, 21.574], [6.09, 23.148, 21.574], [2.84, 28.022, 21.574], [3.653, 15.837, 21.574], [5.277, 28.022, 21.574], [2.028, 18.274, 21.574], [3.653, 23.148, 21.574], [5.277, 20.711, 21.574], [2.028, 25.585, 21.574]]}, "structure_relaxed_by_DFT": {"cell_angstrom": [[4.874, 0.0, 0.0], [0.0, 14.622, 0.0], [0.0, 0.0, 27.074]], "elements": ["Mo", "Mo", "Mo", "Mo", "Mo", "Mo", "Si", "Si", "Si", "Mo", "Mo", "Mo", "Mo", "Mo", "Mo", "Mo", "Mo", "Mo", "Si", "Si", "Si", "Mo", "Mo", "Mo", "Mo", "Mo", "Mo", "Mo", "Mo", "Mo", "Si", "Si", "Si", "Mo", "Mo", "Mo", "Mo", "Mo", "Mo", "Mo", "Mo", "Mo", "Si", "Si", "Si", "Mo", "Mo", "Mo", "Cr", "Cr", "Cr", "Cr", "Cr", "Cr", "Cr", "Cr", "Cr", "Cr", "Cr", "Cr", "Cr", "Cr", "Cr", "Cr", "Cr", "Cr", "Cr", "Cr", "Cr", "Cr", "Cr", "Cr", "Cr", "Cr", "Cr", "Cr", "Cr", "Cr", "Cr", "Cr", "Cr", "Cr", "Cr", "Cr", "Cr", "Cr", "Cr", "Cr", "Cr", "Cr", "Cr", "Cr", "Cr", "Cr", "Cr", "Cr"], "positions_angstrom": [[1.236, 14.621, 5.65], [1.236, 4.873, 5.65], [1.236, 9.747, 5.65], [3.637, 0.001, 5.65], [3.637, 4.875, 5.65], [3.637, 9.749, 5.65], [2.436, 2.437, 5.5], [2.436, 7.311, 5.5], [2.436, 12.185, 5.5], [4.874, 2.437, 6.526], [4.874, 7.311, 6.526], [4.874, 12.185, 6.526], [2.437, 3.648, 7.917], [2.437, 8.522, 7.917], [2.437, 13.396, 7.917], [2.437, 1.226, 7.917], [2.437, 6.1, 7.917], [2.437, 10.974, 7.917], [4.874, -0.0, 7.918], [4.874, 4.874, 7.918], [4.874, 9.748, 7.918], [0.0, 2.437, 9.074], [0.0, 7.311, 9.074], [0.0, 12.185, 9.074], [1.254, -0.002, 10.37], [1.22, 4.873, 10.371], [1.19, 9.751, 10.369], [3.684, -0.003, 10.369], [3.654, 4.875, 10.371], [3.62, 9.75, 10.37], [2.461, 2.437, 10.358], [2.412, 7.311, 10.358], [2.437, 12.185, 10.382], [4.918, 2.44, 11.512], [4.83, 7.308, 11.512], [4.874, 12.185, 11.486], [2.482, 3.661, 12.818], [2.335, 8.541, 12.807], [2.5, 13.41, 12.867], [2.538, 1.208, 12.807], [2.392, 6.087, 12.818], [2.373, 10.96, 12.867], [4.987, 0.007, 12.843], [4.874, 4.874, 12.876], [4.761, 9.741, 12.842], [0.13, 2.439, 13.868], [-0.131, 7.309, 13.868], [-0.0, 12.185, 13.818], [2.696, 17.06, 15.537], [4.197, 14.658, 15.389], [6.088, 19.492, 15.368], [3.112, 24.354, 15.429], [4.568, 21.915, 16.074], [6.179, 26.764, 15.8], [5.179, 17.077, 16.074], [1.762, 14.639, 15.43], [3.66, 19.5, 15.368], [5.551, 24.334, 15.388], [2.177, 21.932, 15.537], [3.568, 26.85, 15.799], [4.431, 18.319, 17.797], [6.048, 15.814, 17.8], [2.836, 20.683, 17.748], [4.499, 25.575, 17.76], [6.182, 23.184, 17.772], [2.814, 28.059, 17.77], [3.565, 15.808, 17.772], [5.248, 28.039, 17.76], [2.038, 18.309, 17.748], [3.7, 23.178, 17.8], [5.317, 20.673, 17.797], [2.059, 25.555, 17.77], [2.843, 17.059, 19.878], [4.467, 14.622, 19.878], [6.092, 19.496, 19.878], [2.843, 24.37, 19.878], [4.467, 21.933, 19.878], [6.092, 26.807, 19.878], [5.28, 17.059, 19.878], [2.03, 14.622, 19.878], [3.655, 19.496, 19.878], [5.28, 24.37, 19.878], [2.03, 21.933, 19.878], [3.655, 26.807, 19.878], [4.467, 18.278, 21.961], [6.092, 15.84, 21.961], [2.843, 20.715, 21.961], [4.467, 25.589, 21.961], [6.092, 23.152, 21.961], [2.843, 28.026, 21.961], [3.655, 15.84, 21.961], [5.28, 28.026, 21.961], [2.03, 18.278, 21.961], [3.655, 23.152, 21.961], [5.28, 20.714, 21.961], [2.03, 25.589, 21.961]]}, "run_times": ["search of a film's placings with PET-MAD (96 atoms): 42 s on 16 vCPUs (Intel Xeon).", "r²SCAN+rVV10 relaxation of a slab in our DFT code, 6 runs (48 to 96 atoms): 46 to 964 s each on 16 vCPUs (AMD EPYC, Intel Xeon)."]}